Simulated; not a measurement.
{"property": "adsorption energy", "adsorbate": "SiF4", "adsorbate_name": "silicon tetrafluoride", "adsorbate_formula": "F4Si", "surface": "bare Ir(111)", "series": ["Adsorption of the compounds SiX4 on bare Ir(111), changing the ligands", "Adsorption of the compounds MF4 on bare Ir(111), changing the central atom M", "Adsorption of SiF4 on the close-packed faces of bare metals, changing the metal"], "definition": "The energy of the slab with one adsorbate, less those of the relaxed clean slab and the free adsorbate, so that a negative one means binding. It has no zero-point, thermal or spin–orbit term.", "method": "Plane-wave PAW DFT, with a dipole correction and Gaussian smearing of 0.2 eV, extrapolated to none. r²SCAN+rVV10 relaxed the slabs at a cutoff of 570 eV with a shifted 2×2 mesh, and their energies are single points with a shifted 3×3 mesh. rev-vdW-DF2 and vdW-DF2 each relaxed the lowest structure and its references again, with no search of its own (so a looser form may be lower in it) and with the slab scaled to its own lattice, at 510 eV (570 for vdW-DF2). The free adsorbate is in a box, at Γ with 0.01 eV of smearing. The DFT code's cutoffs are the middle of a smooth edge, and its single points have its search for lower electronic states. The slab's runs have no spin.", "slab": "The slab was cut from the bulk crystal, with 4 atomic layers. The lowest 2 are held at the bulk's places. Its cell has 64 Ir, and one adsorbate on one side, which is 0.98 per nm².", "search": "The learned potential PET-MAD with D3 and another learned potential proposed poses from 208 starts and 48 further moves. DFT took a few steps in 10 trials, and went on to relax 1. The search was for the whole molecule, and didn't look for its reactions, whose products may lie much lower. Starts were put in contact, so a barrier may lie between the gas and a structure here.", "known_errors": "Against 16 measured energies of NH₃ and small organic molecules on Cu, Ag, Au and Pt, r²SCAN+rVV10 failed our check. It missed them by 0.22 eV on average (31% of their mean), always binding too strongly, and changes between like cases by 0.22 eV (42%). The other methods' errors in the energies were 11% in rev-vdW-DF2, 34% in vdW-DF2 and 55% in RPBE (4 cases). None of those adsorbates had F or Si. Against the RPA on its own structures, on Cu, Ru, Mo and TiN, r²SCAN+rVV10 bound molecules more strongly by 0.42 eV on average (44%, in 38 cases), and atoms and radicals by 0.45 eV (12%, in 17). rev-vdW-DF2 did so by 21% and 13%. In 70 random cases, two searches that were at least as thorough as this one differed by over 0.05 eV in five (by up to 1.2 eV, or about 50%), and in a sixth only one of them found a minimum with the molecule whole. So a lower structure is missed in a few per cent or more. In 25 cases, 1.3 to 2 times the area moved the energy by 0.02 eV on average (1%), and 0.19 at most. On ten metallic faces two more held layers moved CO's and O's energies by 0.06 eV on average (2%), and by 0.13 at most. ", "adsorption_energy_eV": {"r²SCAN+rVV10": -0.35, "rev-vdW-DF2": -0.21, "vdW-DF2": -0.23}, "agreement": "The 3 functionals agree on the sign. They span 0.14 eV, or 40% of r²SCAN+rVV10's value.", "in_r²SCAN+rVV10": {"geometry": {"about": "A bond here is a distance within 0.4 Å of the sum of two covalent radii, or 0.3 Å with H.", "binding": "No atom of it is within bonding distance of the surface, and it has no ordinary hydrogen bond.", "pair_that_comes_nearest_to_a_bond_ang": {"adsorbate F to surface Ir": 3.16}, "height_of_its_lowest_F_over_the_outermost_Ir_ang": 3.16, "its_most_changed_bonds_free_and_adsorbed_ang": {"Si–F": [[1.559, 1.562], [1.559, 1.562], [1.559, 1.562], [1.559, 1.559]]}, "largest_move_in_the_slab_but_for_H_ang": {"Ir": 0.0}, "shortest_distance_to_its_periodic_images_ang": 8.28}, "parts_of_the_energy_eV": {"straining_the_slab": 0.0, "straining_the_adsorbate": 0.0, "joining_the_two_in_those_shapes": -0.35}, "rVV10's_term_within_the_whole_eV": -0.25, "bader_charges_e": {"net_on_the_adsorbate's_atoms": -0.05}, "dipole_of_the_free_adsorbate_debye": 0.0, "work_function_clean_and_covered_eV": [5.63, 5.5], "d_band_centre_of_the_clean_site_from_the_fermi_level_eV": {"Ir": -2.32}, "vibrations": {"about": "Harmonic and unscaled. The slab is fixed. Modes against the surface are rough, and those under 100 cm⁻¹ aren't listed.", "free_per_cm": [1028, 1026, 1025, 790, 381, 380, 380, 260, 259], "adsorbed_per_cm": [1021, 1006, 1006, 782, 375, 375, 364, 257, 257], "change_of_zero_point_energy_on_adsorption_eV": 0.01}, "structure": {"about": "In Å, from the slab's nearest atom, with z along the outward normal.", "cell_ang": [[10.844, 0.0, 0.0], [-5.422, 9.391, 0.0], [0.0, 0.0, 24.0]], "adsorbate": ["Si 1.36 -0.79 3.67", "F 1.36 -0.79 5.23", "F 0.08 -0.06 3.16", "F 2.64 -0.04 3.16", "F 1.37 -2.27 3.16"], "nearest_atoms_of_the_slab": ["Ir 0.00 0.00 0.00", "Ir 1.36 -2.35 0.00", "Ir 2.71 0.00 0.00", "Ir 4.07 -2.35 0.00", "Ir -1.35 -2.35 0.00", "Ir 1.36 2.35 0.00", "Ir 2.71 -4.70 0.00", "Ir 4.07 2.35 0.00", "Ir -2.71 0.00 0.00", "Ir 5.42 0.00 0.00"]}}, "as_the_other_functionals_relaxed_it": {"rev-vdW-DF2": {"lattice_longer_by_percent": 0.6, "distance_from_its_F_to_Ir_ang": 3.39}, "vdW-DF2": {"lattice_longer_by_percent": 4.0, "distance_from_its_F_to_Ir_ang": 3.49}}, "orbital_levels_from_the_vacuum_eV": {"about": "An empty level within 1.2 eV of the vacuum is left out.", "r²SCAN+rVV10": {"free_adsorbate": {"highest_filled": -11.15}}}, "runs_below": "They are those on the slab with its adsorbate, and any that ran out of memory. The references' had like inputs, and are left out with their warnings. The first steps were stopped after six on purpose, which the DFT code can call a failure.", "run_times": ["relaxations with a learned potential, and not DFT (69 atoms): 13 s on one shared H100.", "search for poses with the learned potential PET-MAD-S 1.6.0 and D3 (69 atoms): 717 s on 16 vCPUs (Intel Xeon).", "r²SCAN+rVV10 first steps from several poses in the DFT code, 3 runs (69 atoms): 465 to 880 s each on 8 vCPUs (AMD EPYC, Intel Xeon).", "r²SCAN+rVV10 forces at displaced structures, for vibrations, in the DFT code (69 atoms): 1,545 s on 8 vCPUs (AMD EPYC).", "r²SCAN+rVV10 single point (69 atoms): 894 s on 8 vCPUs (Intel Xeon).", "rev-vdW-DF2 relaxation (69 atoms): 339 s on 8 vCPUs (Intel Xeon).", "rev-vdW-DF2 single point (69 atoms): 123 s on 8 vCPUs (Intel Xeon).", "vdW-DF2 relaxation (69 atoms): 170 s on 8 vCPUs (AMD EPYC).", "vdW-DF2 single point (69 atoms): 155 s on 8 vCPUs (Intel Xeon)."]}